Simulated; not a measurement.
{"formula": "RbLiPbCl6", "space_group": "P312", "property": "orbital make-up of the electronic states", "method": {"name": "r²SCAN+rVV10, with Löwdin's projections of the states", "program": "our DFT code", "known_error": "In our tests on 61 crystals, our DFT code and VASP agreed within 0.05 eV on a centre and 1 point on a share nine times in ten, but another choice of orbitals often changes a share by 10 to 60% of itself, and typically moves a centre by 0.1 eV, or by 0.3 for an early metal's d and 0.7 for a metal's p."}, "notes": ["Our DFT code projects the states on free atoms' orbitals, made orthogonal by Löwdin's method, and our own script averages over energy, so counts and shares are approximate.", "A shell's centre is the mean energy of the middle 80% of its filled states, over all its element's atoms, and its marks are the means around their 10% and 90% points. Its count includes its share of the bonds, so a formally empty shell has one too.", "Energies are from the valence-band top, and states are counted down to −17 eV. A shell may have gaps between its marks, so its centre is a mean and needn't be a level. Weight in a distant band can pull a mark far out, and the centre too.", "The shares of the highest filled and the lowest empty state are means over any states that are degenerate with them. Those within 0.3 eV can differ, since a flatter band nearby can outweigh that state.", "The rest of the states lies in shells that aren't named, such as most elements' outer s, or in no orbital, as between the atoms. Most metals' empty p shells aren't projected on, so their neighbours' counts and shares take in part of that weight.", "These states are calculated without spin–orbit coupling, which would split Pb 6p and Rb 4p.", "The remaining notes are on the crystal's structure and ground state.", "The gap of a halide in r²SCAN+rVV10 is typically 25 to 35% too narrow, by our tests."], "structure": {"cell": {"a": 6.572, "c": 7.214}, "sites": [["Rb", "1a", 0, 0, 0], ["Li", "1d", "1/3", "2/3", 0.5], ["Pb", "1f", "2/3", "1/3", 0.5], ["Cl", "6l", 0.3691, 0, 0.7028]], "relaxed_in": "r²SCAN+rVV10", "starting_structure": "a calculated one from the Alexandria database"}, "values": {"filled_shells": {"Rb 4p": {"electrons_per_atom": 6.0, "centre_eV": -8.13, "lower_mark_eV": -8.2, "upper_mark_eV": -8.1}, "Pb 6s": {"electrons_per_atom": 1.3, "centre_eV": -7.39, "lower_mark_eV": -14.1, "upper_mark_eV": -6.5}, "Pb 6p": {"electrons_per_atom": 1.6, "centre_eV": null, "lower_mark_eV": null, "upper_mark_eV": -2.4}, "Cl 3p": {"electrons_per_atom": 5.5, "centre_eV": -0.93, "lower_mark_eV": -2.6, "upper_mark_eV": -0.1}}, "shares_within_0.3_eV_of_the_valence_band_top_percent": {"Cl 3p": 99, "the rest": 1}, "shares_within_0.3_eV_of_the_conduction_band_bottom_percent": {"Cl 3p": 63, "Pb 6s": 33, "the rest": 4}, "shares_of_the_highest_filled_state_percent": {"Cl 3p": 99, "the rest": 1}, "shares_of_the_lowest_empty_state_percent": {"Cl 3p": 58, "Pb 6s": 31, "the rest": 11}}, "ground_state": {"method": "r²SCAN+rVV10", "program": "our DFT code", "energy_above_hull_meV_per_atom": 51, "magnetic_order": "none"}, "notes_on_the_results": {"notes": ["Part of Pb 6p lies far down, among the s bands, which pull its lower mark down to −13.5 eV, and can pull its centre too, which comes out at −5.89 eV, so neither is given as a value.", "The highest energy at which Rb 4p holds most of the states is −8.07 eV, and the next band begins 1.40 eV above that."]}, "run_times": {"this_property": ["Our DFT code, r²SCAN+rVV10 single point with density of states (9 atoms, 100 k-points, 800-point k-mesh for the density of states): 18 s on 16 vCPUs (Intel Xeon)."]}}